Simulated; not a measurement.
{"formula": "CeB2C2", "space_group": "P4/mbm", "property": "vacancy", "of": {"defect": "C vacancy", "charge": 0}, "method": {"name": "r²SCAN supercell, relaxed in a fixed cell", "program": "dft", "known_error": "In 25 pure metals the vacancy's energy was 0.3 eV from the measured one on average and up to 1.1 eV off; no alloy or metallic compound was checked, and of magnetic compounds only two oxides, whose O vacancies were 0.3 and 0.9 eV too high."}, "notes": ["It is in an antiferromagnetic supercell of 80 atoms that repeats every 10.7 Å.", "Without a U, a semilocal functional misjudges the 4f shell of Ce. So a vacancy that changes the number of 4f electrons may be 1 eV or more off, and in an oxide one that adds to them is probably too cheap.", "In the compound the chemical potential of C is at most its element's, and wherever it is lower, the vacancy costs less by as much.", "The remaining notes are on the crystal's structure and ground state.", "r²SCAN leaves the 4f electron of trivalent Ce at the Fermi level, which can make an insulator a metal. A partly filled 4f shell has several states in r²SCAN, and a calculation can end in one that is up to 0.1 eV per atom above the lowest.", "r²SCAN can give a metal moments that are too large, or that the real one lacks, and can choose the wrong order."], "caution": "The crystal's structure or ground state is in some doubt; see the notes after the results.", "structure": {"cell": {"a": 5.375, "c": 3.84}, "sites": [["Ce", "2a", 0, 0, 0], ["B", "4h", 0.1372, 0.6372, 0.5], ["C", "4h", 0.3385, 0.8385, 0.5]], "relaxed_in": "r²SCAN", "starting_structure": "a measured one from the Crystallography Open Database"}, "values": {"formation_energy_with_its_atom_put_in_its_element_eV": 2.92, "the_same_with_no_atom_moved_eV": 4.0, "element_as": "graphite (space group P6_3/mmc)", "change_of_net_moment_muB": 0.0}, "ground_state": {"method": "r²SCAN", "program": "dft", "energy_above_hull_meV_per_atom": 0, "magnetic_order": "antiferromagnetic", "kind_of_order_is_decided_in_this_method": false}, "notes_on_the_results": {"notes": ["A magnetic order or a slight distortion makes its C atoms unlike, and this is the cheapest that was calculated.", "Relaxing moves the nearest atoms: 3 B by between 0.02 Å inwards and 0.45 Å outwards. The distances that shorten by 0.4 Å or more, to under 3.6 Å, are 2 B–Ce from 3.99 to 3.47 Å and 1 B–B from 3.84 to 3.38 Å.", "The vacancy is set against the supercell relaxed without it, which lies 0.05 eV under the undistorted crystal. A learned potential (PET-OMat) gave DFT its first guesses. It also pushed the atoms around this vacancy to look for other minima, and the lowest that it reached in that way led DFT to the same energy as another starting structure. From the undistorted crystal, DFT reached the same energy. Also relaxed: another C, at the same energy (its largest move is B's 0.65 Å and its shortest new contact is B–B at 3.39 Å).", "The remaining notes are on the crystal's structure and ground state.", "The magnetic order is undecided, since the lowest states are too close to rank with confidence."]}, "run_times": {"this_property": ["The learned potential PET-OMat, relaxations of a supercell with a vacancy (79 atoms, 2 defect positions): 81 s on 16 vCPUs (AMD EPYC).", "r²SCAN relaxation in a fixed cell, 7 runs (16 k-points, spin-polarised): from 3.8 min (79 atoms, 6 steps) to 7.2 min (79 atoms, 13 steps) on 16 vCPUs (AMD EPYC), summing to 36 min.", "r²SCAN single point, 4 runs (spin-polarised): from 32 s (40 atoms, 32 k-points) to 5.5 min (79 atoms, 16 k-points) on 16 vCPUs (AMD EPYC), summing to 15 min.", "r²SCAN single point, 3 runs (180 k-points, spin-polarised): from 16 min (79 atoms) to 18 min (80 atoms) on 32 vCPUs (AMD EPYC), summing to 50 min.", "Together these used 41 vCPU-hours.", "Its runs, timed or not, include those on the perfect crystal, but not any shared ones behind its element's energy."]}}